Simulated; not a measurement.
{"material": "amorphous SiO₂/largely crystalline HfO₂ with an oxide layer of 75% Lu and 25% P", "family": "dipole layers between amorphous silica and largely crystalline hafnia", "design": {"dopant": "Lu", "codopant": "P", "share": 25}, "added_cations_1e14_per_cm2": {"Lu": 5.44, "P": 1.81}, "method": "Learned potentials made this structure. NEP89 quenched the two films, and PET-MAD relaxed them, and then, with every mass set to 25 u, melted the middle of the stack at 5000 K, held it at 3200 K for 4.5 ps, cooled it to 1400 K in 9 ps and then to 100 K, and relaxed it. r²SCAN at 500 eV (PAW, Γ point, dipole correction) then relaxed it for up to 12 steps, towards 0.12 eV/Å. Atoms tagged 0 stayed where the potentials put them, and those tagged 2 moved as one body. The undoped stacks' and crystalline oxides' values were calculated beforehand in the DFT code, with the same PAW files. A threshold shift is the vacuum step of a blank, which is the same stack with a layer of HfO₂, less this stack's. In trials with P alone, no chain of bonds joined the silica to the hafnia in 3 of 16 cells. The shift of such a cell is that of two separate faces with the oxide between them, and not of a bonded gate stack.", "check_against_measurements": "This method missed its check: for six elements, differences between mean shifts were 0.32 V off, where 0.25 was allowed and predicting no change gives 0.44. That supports a large change's direction, and not its size. The other quantities are unchecked. No measured shift was compared for Lu. No measured shift was compared for P.", "limits": "There is no silicon channel, gate metal or fixed charge, and the layer was put at the interface by hand. The potentials have no explicit long-range electrostatics. PET-MAD's energies favour large dipoles more than r²SCAN's do, so it probably exaggerates differences between layers. The slab's free faces can set its gap. The melt's height is fixed by an assumed volume for each oxide, which the added thickness mostly repeats.", "note": "This is one small glass. Its step scatters from glass to glass by 0.6 to 1.2 V, depending on the layer, so only the mean of many is a prediction. A state's shares are as the DFT code divides it among the atoms, and another division would give other shares.", "zero_of_the_shifts": "The blank only adds HfO₂ to HfO₂, which should shift nothing, yet its vacuum step lies 0.26 ± 0.05 V from that of the stack with no layer, for an unknown cause. So the zero of these shifts is unsure by about that much, and those from the blank were mostly more negative than the measured ones.", "threshold_shift_of_all_cells_V": {"mean": -0.301, "standard_error": 0.088, "cells": 125, "mean_from_the_stack_with_no_layer": -0.046}, "r2SCAN": {"vacuum_step_hafnia_less_silica_eV": -1.264, "slab_gap_eV": 4.196, "highest_filled_state_shares": {"Si": 0.0, "O": 0.95, "Hf": 0.04, "Lu": 0.01, "P": 0.0}, "lowest_empty_state_shares": {"Si": 0.0, "O": 0.4, "Hf": 0.6, "Lu": 0.0, "P": 0.0}, "threshold_shift_V": -0.128, "largest_force_left_eV_per_angstrom": 0.101, "dopants": {"Lu": {"effective_coordination_number": 5.01, "oxygen_bond_angstrom": 2.196, "share_of_its_oxygens_on_Si": 0.44, "share_of_its_oxygens_on_Hf": 0.56}, "P": {"effective_coordination_number": 3.96, "oxygen_bond_angstrom": 1.54, "share_of_its_oxygens_on_Si": 0.12, "share_of_its_oxygens_on_Hf": 0.62}}, "Si_O_Si_bridges": 43, "oxygens_on_one_Si": 10, "O_O_bonds": 0}, "structure_from_the_learned_potentials": {"cell_angstrom": [10.5, 10.5, 29.0], "elements": "Si O O O O O O O O O Si Si O Si O O O O O Si O O Si Si Si O O Si O O O O O Si Si Si Si O O O Si O Si O O Si O Si O O O O O O O Si Si O O Si O Si Si O O Si O O O O O Si Hf Hf O Hf Hf O O O Hf O Hf O O O O O O O O O O O Hf Hf O O O O O O O O O O O Hf O O O Hf O Hf Hf O Hf O O Hf O Hf Hf O O Hf O O Hf O O Hf Hf O Hf O O O Hf O Hf O O Hf O Lu Lu P O P O Lu O O O O O Lu Lu O Lu O O O O O", "tags": "0100100000001111101000011001101000111101010101101010101100100110000111101112121222122222222111221122211212211212121112121222111221112121111212211111111111111111111111", "positions_angstrom": [[1.001, 0.464, 6.165], [0.797, 9.459, 9.877], [0.733, 9.462, 5.538], [10.414, 1.648, 5.823], [2.469, 8.857, 11.81], [9.079, 9.995, 8.502], [3.467, 5.588, 7.377], [7.79, 6.24, 5.177], [2.524, 7.428, 5.552], [0.857, 7.606, 7.489], [3.625, 1.691, 6.628], [9.263, 5.832, 5.759], [9.694, 2.128, 12.666], [4.548, 0.903, 16.223], [7.871, 8.331, 13.061], [6.657, 5.858, 11.739], [9.024, 4.875, 12.37], [1.061, 4.887, 7.726], [1.186, 0.685, 11.862], [0.24, 6.236, 8.119], [2.949, 3.075, 7.115], [9.174, 3.035, 7.856], [0.988, 7.881, 5.887], [8.16, 5.498, 11.149], [5.36, 5.987, 10.723], [4.939, 6.402, 5.228], [7.831, 2.153, 5.798], [0.133, 1.91, 11.408], [0.412, 5.984, 9.741], [4.55, 7.909, 7.309], [4.857, 1.748, 10.163], [6.599, 3.22, 7.856], [0.977, 0.293, 7.77], [2.572, 4.368, 7.989], [8.573, 8.494, 11.644], [10.485, 0.059, 9.015], [1.327, 4.813, 10.566], [7.752, 9.244, 10.465], [10.41, 6.859, 5.167], [5.025, 8.942, 12.703], [3.802, 6.824, 6.344], [7.288, 2.639, 10.176], [9.294, 2.764, 6.233], [8.216, 4.823, 9.659], [5.089, 1.95, 5.96], [4.081, 8.64, 11.452], [2.616, 4.417, 9.614], [7.906, 3.385, 8.833], [0.716, 3.334, 10.876], [3.947, 0.714, 7.862], [5.368, 0.619, 17.596], [9.305, 6.053, 7.383], [10.068, 1.278, 9.994], [6.349, 5.993, 7.338], [1.496, 5.535, 11.99], [5.779, 2.944, 10.82], [7.565, 9.588, 8.832], [6.233, 4.165, 5.402], [10.224, 8.833, 12.096], [6.339, 5.727, 5.732], [6.504, 0.295, 8.607], [4.914, 0.441, 9.191], [1.091, 9.617, 11.454], [2.498, 0.951, 5.717], [7.126, 8.416, 7.813], [6.422, 2.822, 6.269], [9.533, 4.225, 5.507], [5.797, 3.03, 12.421], [5.898, 6.986, 9.575], [5.642, 1.692, 15.375], [4.454, 9.605, 10.097], [5.906, 7.376, 8.044], [2.018, 5.382, 19.409], [10.058, 3.168, 18.737], [10.06, 5.668, 14.751], [8.876, 7.065, 23.405], [5.402, 0.138, 19.548], [1.872, 8.319, 21.82], [0.412, 4.562, 17.423], [1.876, 0.345, 22.015], [3.625, 9.732, 22.304], [5.375, 8.32, 21.822], [4.057, 5.881, 16.31], [0.128, 5.915, 23.828], [3.625, 3.108, 23.775], [8.875, 5.593, 22.018], [0.125, 8.355, 23.777], [5.374, 3.069, 21.819], [7.121, 3.107, 23.774], [7.124, 8.358, 23.78], [3.626, 0.668, 23.829], [3.701, 4.53, 20.262], [6.021, 5.728, 15.499], [10.469, 1.606, 20.077], [3.625, 4.48, 22.304], [0.125, 9.73, 22.306], [1.471, 2.429, 18.148], [3.06, 1.556, 16.287], [0.126, 3.107, 23.773], [7.124, 0.668, 23.833], [1.876, 3.07, 21.819], [7.268, 10.143, 20.266], [0.34, 4.465, 20.111], [3.626, 5.918, 23.831], [3.072, 4.75, 17.828], [8.874, 8.32, 21.822], [5.377, 0.344, 22.014], [2.006, 1.217, 19.801], [7.755, 3.309, 15.324], [5.374, 5.594, 22.015], [8.318, 3.869, 18.028], [7.125, 9.73, 22.308], [3.921, 1.85, 19.63], [1.877, 7.065, 23.402], [5.23, 6.948, 19.886], [3.231, 7.043, 19.887], [6.951, 5.289, 17.468], [8.874, 0.343, 22.019], [4.413, 9.854, 15.645], [5.376, 1.815, 23.402], [5.275, 6.392, 17.897], [8.875, 1.816, 23.404], [5.375, 7.065, 23.404], [7.124, 5.919, 23.828], [6.628, 1.922, 19.391], [5.286, 3.39, 19.511], [2.015, 5.896, 15.823], [0.126, 0.668, 23.829], [1.876, 1.817, 23.402], [1.009, 6.984, 18.526], [0.211, 9.486, 20.184], [1.93, 8.592, 19.36], [7.124, 4.481, 22.304], [9.228, 1.28, 17.842], [0.126, 4.481, 22.303], [6.498, 5.178, 19.705], [5.706, 3.662, 17.526], [3.401, 9.937, 20.188], [9.095, 0.071, 19.551], [1.878, 5.595, 22.012], [0.252, 6.352, 16.508], [3.621, 8.359, 23.774], [8.874, 3.069, 21.82], [2.107, 3.573, 16.402], [3.957, 7.624, 15.128], [9.506, 3.523, 14.192], [7.215, 2.089, 17.137], [3.274, 8.793, 15.92], [1.672, 10.355, 18.316], [8.555, 8.294, 16.884], [8.603, 9.132, 18.154], [6.146, 8.112, 14.245], [8.905, 6.981, 11.077], [0.622, 2.561, 15.443], [4.169, 6.961, 11.271], [8.484, 6.747, 17.268], [7.395, 8.664, 15.978], [1.027, 0.643, 16.451], [5.793, 3.586, 14.434], [3.81, 4.102, 15.328], [10.412, 6.499, 12.823], [5.569, 8.671, 19.16], [5.176, 4.429, 10.295], [1.976, 9.409, 15.432], [9.962, 8.352, 16.222], [3.151, 8.282, 17.355]]}, "structure_after_r2SCAN": {"cell_angstrom": [10.5, 10.5, 29.0], "elements": "Si O O O O O O O O O Si Si O Si O O O O O Si O O Si Si Si O O Si O O O O O Si Si Si Si O O O Si O Si O O Si O Si O O O O O O O Si Si O O Si O Si Si O O Si O O O O O Si Hf Hf O Hf Hf O O O Hf O Hf O O O O O O O O O O O Hf Hf O O O O O O O O O O O Hf O O O Hf O Hf Hf O Hf O O Hf O Hf Hf O O Hf O O Hf O O Hf Hf O Hf O O O Hf O Hf O O Hf O Lu Lu P O P O Lu O O O O O Lu Lu O Lu O O O O O", "tags": "0100100000001111101000011001101000111101010101101010101100100110000111101112121222122222222111221122211212211212121112121222111221112121111212211111111111111111111111", "positions_angstrom": [[1.001, 0.464, 6.165], [0.839, 9.488, 9.846], [0.733, 9.462, 5.538], [10.414, 1.648, 5.823], [2.491, 8.877, 11.763], [9.079, 9.995, 8.502], [3.467, 5.588, 7.377], [7.79, 6.24, 5.177], [2.524, 7.428, 5.552], [0.857, 7.606, 7.489], [3.625, 1.691, 6.628], [9.263, 5.832, 5.759], [9.571, 2.127, 12.567], [4.54, 1.097, 15.745], [7.954, 8.281, 12.977], [6.661, 5.847, 11.688], [9.108, 4.943, 12.131], [1.061, 4.887, 7.726], [1.163, 0.715, 11.857], [0.24, 6.236, 8.119], [2.949, 3.075, 7.115], [9.174, 3.035, 7.856], [0.988, 7.881, 5.887], [8.153, 5.578, 11.009], [5.358, 5.988, 10.67], [4.939, 6.402, 5.228], [7.831, 2.153, 5.798], [0.088, 1.908, 11.375], [0.438, 5.976, 9.756], [4.55, 7.909, 7.309], [4.844, 1.754, 10.091], [6.599, 3.22, 7.856], [0.977, 0.293, 7.77], [2.572, 4.368, 7.989], [8.591, 8.532, 11.562], [10.483, 0.06, 9.0], [1.361, 4.77, 10.554], [7.729, 9.332, 10.465], [10.41, 6.859, 5.167], [5.132, 9.011, 12.457], [3.802, 6.824, 6.344], [7.31, 2.632, 10.156], [9.294, 2.764, 6.233], [8.167, 4.86, 9.556], [5.089, 1.95, 5.96], [4.089, 8.641, 11.33], [2.635, 4.368, 9.603], [7.906, 3.385, 8.833], [0.71, 3.318, 10.867], [3.947, 0.714, 7.862], [5.323, 0.798, 17.132], [9.305, 6.053, 7.383], [10.053, 1.282, 9.961], [6.349, 5.993, 7.338], [1.612, 5.478, 11.964], [5.769, 2.956, 10.69], [7.565, 9.588, 8.832], [6.233, 4.165, 5.402], [10.241, 8.869, 12.007], [6.339, 5.727, 5.732], [6.504, 0.295, 8.607], [4.918, 0.43, 9.151], [1.122, 9.657, 11.418], [2.498, 0.951, 5.717], [7.126, 8.416, 7.813], [6.422, 2.822, 6.269], [9.533, 4.225, 5.507], [5.758, 3.059, 12.267], [5.937, 7.024, 9.579], [5.692, 1.876, 14.959], [4.409, 9.578, 9.968], [5.906, 7.376, 8.044], [2.051, 5.601, 18.965], [10.086, 3.369, 18.287], [9.983, 5.8, 14.45], [8.945, 7.273, 22.879], [5.43, 0.282, 19.06], [1.941, 8.527, 21.295], [0.408, 4.746, 16.981], [1.944, 0.552, 21.489], [3.694, 9.939, 21.778], [5.443, 8.527, 21.297], [3.988, 6.153, 15.859], [0.197, 6.123, 23.302], [3.694, 3.316, 23.25], [8.944, 5.8, 21.493], [0.194, 8.563, 23.251], [5.442, 3.276, 21.293], [7.19, 3.315, 23.249], [7.193, 8.565, 23.254], [3.695, 0.876, 23.303], [3.777, 4.772, 19.74], [5.946, 6.024, 14.984], [10.512, 1.808, 19.588], [3.694, 4.688, 21.778], [0.194, 9.938, 21.781], [1.515, 2.625, 17.682], [3.063, 1.775, 15.775], [0.194, 3.314, 23.248], [7.193, 0.876, 23.308], [1.944, 3.278, 21.293], [7.31, 10.313, 19.753], [0.37, 4.676, 19.634], [3.694, 6.125, 23.306], [3.03, 5.013, 17.34], [8.943, 8.527, 21.297], [5.446, 0.551, 21.489], [2.044, 1.391, 19.297], [7.66, 3.785, 15.15], [5.443, 5.802, 21.49], [8.316, 4.003, 17.676], [7.193, 9.938, 21.783], [3.943, 2.051, 19.166], [1.945, 7.272, 22.877], [5.272, 7.1, 19.344], [3.278, 7.257, 19.371], [6.993, 5.372, 16.934], [8.943, 0.551, 21.494], [4.37, 10.054, 15.171], [5.444, 2.023, 22.877], [5.318, 6.537, 17.391], [8.944, 2.023, 22.878], [5.443, 7.273, 22.879], [7.192, 6.126, 23.303], [6.666, 2.076, 18.891], [5.326, 3.555, 19.041], [1.954, 6.181, 15.348], [0.194, 0.875, 23.304], [1.945, 2.024, 22.876], [1.007, 7.183, 18.099], [0.32, 9.74, 19.672], [1.992, 8.794, 18.829], [7.192, 4.688, 21.778], [9.276, 1.427, 17.328], [0.195, 4.688, 21.778], [6.549, 5.327, 19.2], [5.669, 3.816, 17.05], [3.447, 10.127, 19.672], [9.145, 0.266, 19.076], [1.946, 5.802, 21.487], [0.242, 6.559, 16.135], [3.69, 8.566, 23.248], [8.943, 3.277, 21.295], [2.109, 3.759, 15.96], [3.854, 7.833, 14.599], [9.42, 3.709, 13.951], [7.206, 2.22, 16.727], [3.226, 9.001, 15.405], [1.751, 10.552, 17.776], [8.566, 8.473, 16.496], [8.728, 9.247, 17.791], [6.168, 8.138, 14.038], [8.867, 7.064, 10.874], [0.588, 2.783, 15.039], [4.145, 6.946, 11.199], [8.45, 6.924, 16.828], [7.374, 8.94, 15.695], [0.968, 0.844, 15.993], [5.715, 3.852, 14.138], [3.762, 4.366, 14.899], [10.511, 6.579, 12.578], [5.589, 8.84, 18.629], [5.197, 4.454, 10.162], [1.925, 9.624, 14.948], [9.935, 8.531, 15.766], [3.139, 8.442, 16.835]]}, "run_times": ["melt and quench of 2 cells with the learned potential PET-MAD, 64 runs (166 atoms): 4,031 to 7,036 s each on 4 vCPUs (AMD EPYC).", "r²SCAN relaxation, 126 runs (166 atoms): 109 to 1,159 s each on 16 vCPUs (AMD EPYC, Intel Xeon).", "HSE06 single point, 4 runs (166 atoms): 487 to 1,197 s each on 16 vCPUs (AMD EPYC, Intel Xeon)."]}